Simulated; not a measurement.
{"formula": "BaPd6Ga12", "space_group": "R-3m", "property": "plasma frequency and Fermi velocity", "method": {"name": "r²SCAN", "program": "The DFT code and BoltzTraP2 26.3.1", "known_error": "In our tests on 28 metals, its plasma frequencies missed the measured ones by 13% in the median and were mostly too high, most of all in the magnets Fe and FeSn, at 1.7 and 2.6 times the measured."}, "notes": ["BoltzTraP2 interpolated the bands from 3744 irreducible k-points. The sums over the Fermi surface are at 300 K, without spin–orbit coupling. The plasma frequency is Drude's, unscreened. All electrons are taken to have one mean free path λ, which isn't calculated. Correlations that make electrons heavier are left out."], "structure": {"cell": {"a": 11.31, "c": 9.015}, "sites": [["Ba", "3a", 0, 0, 0], ["Pd", "18h", 0.1422, 0.8578, 0.5716], ["Ga", "18g", 0.3885, 0, 0.5], ["Ga", "18h", 0.0858, 0.9142, 0.3203]], "relaxed_in": "r²SCAN", "starting_structure": "a calculated one from the Alexandria database"}, "values": {"plasma_frequency_eV": 2.66, "rms_fermi_velocity_1e5_m_per_s": 4.28, "resistivity_times_mean_free_path_1e-16_ohm_m2": 32.1, "lowest_plasma_frequency_eV": 2.55, "highest_plasma_frequency_eV": 2.87, "resistivity_times_mean_free_path_along_best_axis_1e-16_ohm_m2": 27.9, "resistivity_times_mean_free_path_along_worst_axis_1e-16_ohm_m2": 34.6}, "ground_state": {"method": "r²SCAN", "program": "dft", "energy_above_hull_meV_per_atom": 42, "magnetic_order": "none"}, "notes_on_the_results": {"notes": ["The plasma frequency is 2.55 eV in the ab plane and 2.87 along c, with a root mean square of 2.66. On their own k-mesh, these sums have 0.26 states per eV and atom at the Fermi level.", "The resistivity times λ is 34.6 × 10⁻¹⁶ Ω m² in the ab plane and 27.9 along c, with a harmonic mean of 32.1."]}, "run_times": {"this_property": ["r²SCAN single point with band energies, 15 runs (19 atoms, 175 k-points): from 21 s (bands at 34 k-points) to 5.0 min (bands at 936 k-points) on 16 vCPUs (Intel Xeon), summing to 33 min.", "BoltzTraP2, band interpolation and Boltzmann transport, 5 runs (19 atoms, 6 bands): from 3 s (190 irreducible k-points) to 15 s (1,335 irreducible k-points) on 4 vCPUs (Intel Xeon), summing to 30 s.", "BoltzTraP2, band interpolation and Boltzmann transport (19 atoms, 6 bands, 3,744 irreducible k-points): 65 s on 32 vCPUs (AMD EPYC).", "Together these used 9.5 vCPU-hours."]}}